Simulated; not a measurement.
{"formula": "Cu2InTeS2", "space_group": "Cc", "property": "band gap", "method": {"name": "HSE06, without phonons or spin–orbit coupling", "program": "dft", "known_error": "In our tests HSE06 closed several narrow gaps, of up to 0.3 eV, and an optical one of 0.75 eV. A zero can also be false where the real crystal has a lower symmetry."}, "notes": ["The calculation keeps the crystal's symmetry, so it could miss a gap that needs orbitals or charges to order, or atoms to pair."], "values": {"band_gap_eV": 0.0, "band_gap_with_spin_orbit_eV": null}, "structure": {"cell": {"a": 6.939, "b": 12.001, "c": 6.816, "beta": 108.71}, "sites": [["Cu", "4a", 0, 0.1018, 0], ["Cu", "4a", 0.0025, 0.2611, 0.5423], ["In", "4a", 0.0308, 0.412, 0.0274], ["Te", "4a", 0.1101, 0.0839, 0.3921], ["S", "4a", 0.1529, 0.2433, 0.8927], ["S", "4a", 0.1519, 0.4058, 0.4177]], "relaxed_in": "r²SCAN", "starting_structure": "a calculated one from the Open Quantum Materials Database"}, "ground_state": {"method": "r²SCAN", "program": "dft", "energy_above_hull_meV_per_atom": 31, "band_gap_eV": 0.0, "band_gap_with_spin_orbit_eV": 0.0, "magnetic_order": "none"}, "notes_on_the_results": {"notes": ["HSE06 with spin–orbit coupling wasn't run, since so plain a metal would have no gap with it either."]}, "run_times": {"this_property": ["HSE06 single point with band energies (12 atoms, 4×4×4 k-mesh, bands at 3 k-points): 3.1 min on 16 vCPUs (AMD EPYC).", "HSE06 single point (12 atoms, 4×4×4 k-mesh): 2.6 min on 16 vCPUs (AMD EPYC).", "Together these used 91 vCPU-minutes."]}}